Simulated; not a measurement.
{"formula": "Zn2SiO4", "space_group": "I-42d", "property": "core-level shift in X-ray photoemission", "of": {"line": "O 1s", "reference": "IrO₂, in space group 136"}, "method": {"name": "r²SCAN without spin–orbit coupling, with a core electron taken out of one atom in a supercell of 56 atoms, and the valence electrons relaxed (ΔSCF). Our own script subtracts the reference crystal's result", "program": "VASP 6.6.1, with our DFT code and pydefect 0.10.1 for a charged supercell's images", "known_error": "In our tests on 16 lines of oxides with a gap, 11 shifts were 0.4 to 1.5 eV above the measured ones, by 1.1 on average, and the others, which were Ti's and those of the narrow-gap Bi₂O₂Se, were up to 0.8 below them."}, "notes": ["The hole leaves the supercell charged. The screening part includes a correction of +0.75 eV for its periodic images, with the electrons' permittivity of 3.2 that our DFT code gives in r²SCAN.", "Counted from the valence band's top, as the known error's measurements of such crystals are too, a shift tells as much of that top as of the atom's charge. Counted from the Fermi level, as most spectra are, the line would lie higher by up to that top's real distance from the conduction band. The top is r²SCAN's, whose error differs between kinds of state, so a small shift between two crystals with unlike tops may be the functional's.", "A positive shift is a higher binding energy than the reference's. The initial-state part is from the level's depth in the ground state, and the screening part is positive where the hole is screened less well than in the reference. Satellites, vibrations and surfaces are left out.", "The level's depth is from the crystal's own cell, and the screening part from two runs of the supercell with the same settings, with the hole and without. There the hole's atom is a species of its own, and the others may have softer PAW files.", "The reference was calculated at its measured structure.", "The remaining notes are on the crystal's structure and ground state.", "The measured crystal that matches it was made under high pressure, and may be only metastable at normal pressure.", "A real form can lie above another if it is made at high pressure or temperature. DFT can also misrank two forms, as r²SCAN puts rutile above anatase, and hcp Co above bcc.", "The gap in r²SCAN is typically 20 to 30% too narrow, by our tests."], "caution": "The crystal's structure or ground state is in some doubt; see the notes after the results.", "structure": {"cell": {"a": 7.013, "c": 6.442}, "sites": [["Zn", "8d", 0.3438, 0.25, 0.125], ["Si", "4a", 0, 0, 0], ["O", "16e", 0.0151, 0.693, 0.3921]], "relaxed_in": "r²SCAN", "starting_structure": "a measured one from the Crystallography Open Database"}, "values": {"binding_energy_from_the_valence_band_top_eV": 529.04, "binding_energy_shift_eV": -0.96, "initial_state_part_eV": -3.31, "screening_part_eV": 2.35, "counted_from": "the valence band's top", "reference_counted_from": "the Fermi level"}, "ground_state": {"method": "r²SCAN", "program": "our DFT code", "energy_above_hull_meV_per_atom": 15, "magnetic_order": "none"}, "notes_on_the_results": {"notes": ["The remaining notes are on the crystal's structure and ground state.", "The crystal lies 15 meV per atom above another structure of this formula, a measured one (COD 9007627) in space group R-3."]}, "run_times": {"this_property": ["Our DFT code, r²SCAN DFPT permittivity and Born charges with their ground state (14 atoms, 4×4×4 k-mesh, 4×4×4 k-mesh for the field's response in a reduced basis): 62 s on 16 vCPUs (Intel Xeon).", "pydefect, image-charge correction: 2 s on 4 vCPUs (AMD EPYC).", "Its runs, timed or not, include those on its reference."]}}